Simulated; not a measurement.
{"formula": "Ti4NiZn", "space_group": "P4/mmm", "property": "orbital make-up of the electronic states", "method": {"name": "r²SCAN, with Löwdin's projections of the states", "program": "our DFT code", "known_error": "In our tests on 61 crystals, our DFT code and VASP agreed within 0.05 eV on a centre and 1 point on a share nine times in ten, but another choice of orbitals often changes a share by 10 to 60% of itself, and typically moves a centre by 0.1 eV, or by 0.3 for an early metal's d and 0.7 for a metal's p."}, "notes": ["Our DFT code projects the states on free atoms' orbitals, made orthogonal by Löwdin's method, and our own script averages over energy, so counts and shares are approximate.", "A shell's centre is the mean energy of the middle 80% of its filled states, over all its element's atoms, and its marks are the means around their 10% and 90% points. Its count includes its share of the bonds, so a formally empty shell has one too.", "In our tests against measurement (in arXiv:1505.05245 and arXiv:2007.11150), r²SCAN put the d states of Zn and Cd 1.6 to 3.2 eV too high.", "Energies are from the Fermi level, and states are counted down to −12 eV, or −17 for Ti 3d and Zn 3d. A shell may have gaps between its marks, so its centre is a mean and needn't be a level. Weight in a distant band can pull a mark far out, and the centre too.", "Densities of states are of both spins, and are converged to about 5%, except beside narrow peaks and in dips. Those at the Fermi level are averaged over about 0.1 eV, so beside a steep edge they take in its tail.", "The rest of the states lies in shells that aren't named, such as most elements' outer s, or in no orbital, as between the atoms. Most metals' empty p shells aren't projected on, so their neighbours' counts and shares take in part of that weight."], "structure": {"cell": {"a": 2.981, "c": 10.3}, "sites": [["Ti", "2g", 0, 0, 0.3284], ["Ti", "2h", 0.5, 0.5, 0.1495], ["Ni", "1a", 0, 0, 0], ["Zn", "1d", 0.5, 0.5, 0.5]], "relaxed_in": "r²SCAN", "starting_structure": "a calculated one from the Open Quantum Materials Database"}, "values": {"filled_shells": {"Ti 3d": {"electrons_per_atom": 3.0, "centre_eV": -1.53, "lower_mark_eV": -3.5, "upper_mark_eV": -0.5}, "Ni 3d": {"electrons_per_atom": 8.8, "centre_eV": -2.52, "lower_mark_eV": -3.4, "upper_mark_eV": -1.2}, "Zn 3d": {"electrons_per_atom": 9.9, "centre_eV": -7.36, "lower_mark_eV": -7.6, "upper_mark_eV": -7.1}}, "states_at_the_fermi_level_per_eV_per_atom": 0.69, "mean_states_per_eV_per_atom_in_ranges_from_the_fermi_level": {"−1.5 to 0 eV": 1.07, "−0.3 to 0 eV": 0.63, "0 to 0.3 eV": 0.86, "0 to 1.5 eV": 1.39}, "shares_at_the_fermi_level_percent": {"Ti 3d": 65, "Ni 3d": 11, "the rest": 23}, "states_at_the_fermi_level_per_eV_per_atom_of_its_element": {"Ti 3d": 0.68, "Ni 3d": 0.46, "Zn 3d": 0.012}}, "ground_state": {"method": "r²SCAN", "program": "our DFT code", "energy_above_hull_meV_per_atom": 0, "magnetic_order": "none"}, "notes_on_the_results": {"notes": ["Within 1.5 eV of the Fermi level the density of states, per eV and atom and averaged over about 0.1 eV, is highest (2.41) at +1.15 eV. Within 1.5 eV of the Fermi level it is lowest (0.57) at −0.35 eV."]}, "run_times": {"this_property": ["Our DFT code, r²SCAN single point with density of states (6 atoms, 576 k-points, 3,388-point k-mesh for the density of states): 32 s on 4 vCPUs (AMD EPYC)."]}}